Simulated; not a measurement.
{"formula": "Ca6As2PI3", "space_group": "C2/m", "property": "effective masses", "method": {"name": "r²SCAN+rVV10 without spin–orbit coupling or phonons, as the bare bands' conductivity masses, averaged over each edge's carriers at 300 K", "program": "The DFT code and BoltzTraP2 26.3.1", "known_error": "In our tests against HSE06 with spin–orbit coupling, r²SCAN's mean masses were 8% off for the electrons of 12 semiconductors and 13% off for the holes of nine, which were mostly too light."}, "notes": ["A carrier's mass is the harmonic mean over directions.", "The distance to the next band is the least at one k-point, among the states within 0.1 eV of the edge.", "Spin–orbit coupling on its heavy atoms can change the masses markedly.", "Spin–orbit coupling splits a degenerate valence top, and can make the holes' density-of-states mass lighter.", "Coordinates of k are in the reciprocal axes of the conventional cell.", "The remaining notes are on the crystal's structure and ground state.", "The gap in r²SCAN+rVV10 is typically 20 to 30% too narrow, by our tests."], "structure": {"cell": {"a": 7.509, "b": 13.003, "c": 7.792, "beta": 108.72}, "sites": [["Ca", "4i", 0.2639, 0, 0.8063], ["Ca", "8j", 0.2287, 0.1642, 0.1935], ["As", "4g", 0, 0.3333, 0], ["P", "2a", 0, 0, 0], ["I", "2d", 0, 0.5, 0.5], ["I", "4h", 0, 0.1668, 0.5]], "relaxed_in": "r²SCAN+rVV10", "starting_structure": "a calculated one from the Alexandria database"}, "values": {"electron_mass_mₑ": 0.45, "electron_masses_by_direction_mₑ": {"along a": 0.44, "along b": 0.44, "normal to the ab plane": 0.49}, "electron_density_of_states_mass_mₑ": 1.1, "effective_density_of_conduction_states_at_300_K_per_cm3": 3e+19, "conduction_bottom_at": "zone-boundary point k = (0.5, 0.5, −0.5)", "distance_to_the_next_conduction_band_eV": 0.49, "hole_mass_mₑ": 1.8, "hole_masses_by_direction_mₑ": {"along b": 1.6, "along a": 1.6, "normal to the ab plane": 2.6}, "hole_density_of_states_mass_mₑ": 2.6, "effective_density_of_valence_states_at_300_K_per_cm3": 1.1e+20, "valence_top_at": "Γ", "distance_to_the_next_valence_band_eV": 0.0}, "ground_state": {"method": "r²SCAN+rVV10", "program": "dft", "energy_above_hull_meV_per_atom": 0, "magnetic_order": "none"}, "notes_on_the_results": {"notes": ["Two bands meet at the valence top, to within 5 meV."]}, "run_times": {"this_property": ["r²SCAN+rVV10 single point with band energies, 6 runs (12 atoms, 3×3×3 k-mesh): from 11 s (bands at 53 k-points) to 43 s (bands at 280 k-points) on 16 vCPUs (Intel Xeon), summing to 2.4 min.", "BoltzTraP2, band interpolation and Boltzmann transport (12 atoms, 6 bands, 764 irreducible k-points): 26 s on 4 vCPUs (AMD EPYC).", "Together these used 40 vCPU-minutes."]}}